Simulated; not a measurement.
{"formula": "Bi2IrO6", "space_group": "Pc", "property": "relaxed structure and formation energy", "method": {"name": "r²SCAN", "program": "The DFT code, and the DFT code for spin–orbit coupling, in r²SCAN's locally collinear form", "known_error": "On oxides and halides in our tests, it missed measured formation enthalpies by 0.07 eV per atom and volumes by 1% on average. Its competing phases and elements may have used one too. Put on one zero, their energies agreed within 0.13 meV per atom in nine of ten, but about one magnetic run in fifty ended in another state."}, "notes": ["A learned potential took the relaxation's first steps, and DFT finished it. No distortion of lower symmetry was looked for, except any that an order of spins or orbitals brings, so the crystal may be unstable against one.", "The values with spin–orbit coupling rest on a further run, with no atom moved and the spins started along c. All the others leave it out. In our tests on four compounds of Pb, formation energies lay 0.12 eV per atom below measured enthalpies on average without the coupling, and 0.03 below with it.", "The hull is built from a list of measured and predicted phases of these elements, in the same method. Most of those were relaxed by a learned potential and then loosely by DFT, which in a few left the potential's cell as it was.", "In our tests the cohesive energies of 22 transition metals missed by 0.4 eV per atom on average, and a compound carries its elements' errors in proportion.", "Without spin–orbit coupling, which lowers free atoms of Tl, Pb, Bi and Po, the cohesive energy is too high.", "A label such as Bi1 counts that element's sites, in the structure's order.", "The formation energy is relative to rhombohedral Bi, fcc Ir and O₂ molecules.", "Without a U, r²SCAN can turn an insulating oxide or halide with moments into a metal.", "The magnetic orders were compared without spin–orbit coupling, which is strong on Ir, and can change which is lowest.", "r²SCAN can give a metal moments that are too large, or that the real one lacks, and can choose the wrong order."], "caution": "Some of these results are doubtful; see the notes after them.", "structure": {"cell": {"a": 8.783, "b": 5.273, "c": 5.273, "beta": 106.88}, "sites": [["Bi", "2a", 0, 0.2373, 0], ["Bi", "2a", 0.3157, 0.2637, 0.6532], ["Ir", "2a", 0.6539, 0.2494, 0.2643], ["O", "2a", 0.1525, 0.0076, 0.8086], ["O", "2a", 0.159, 0.4916, 0.3129], ["O", "2a", 0.4325, 0.3274, 0.1432], ["O", "2a", 0.6019, 0.0486, 0.5361], ["O", "2a", 0.6997, 0.4483, 0.9863], ["O", "2a", 0.874, 0.1717, 0.3788]], "relaxed_in": "r²SCAN", "before_relaxation": {"source": "a guess, made by putting other elements into another crystal's structure, and relaxing or resizing it with learned potentials", "space_group": "Pc", "cell": {"a": 8.735, "b": 5.247, "c": 5.219, "beta": 106.6}, "sites": [["Bi", "2a", 0, 0.2356, 0], ["Bi", "2a", 0.3186, 0.2644, 0.6491], ["Ir", "2a", 0.6586, 0.2495, 0.2719], ["O", "2a", 0.1574, 0.0062, 0.809], ["O", "2a", 0.1603, 0.4938, 0.3109], ["O", "2a", 0.4322, 0.3166, 0.1444], ["O", "2a", 0.6198, 0.0596, 0.5629], ["O", "2a", 0.6968, 0.4393, 0.9792], ["O", "2a", 0.8853, 0.1844, 0.3875]]}}, "values": {"formation_energy_eV_per_atom": -1.049, "energy_above_hull_meV_per_atom": 16, "cohesive_energy_eV_per_atom": 4.24, "band_gap_eV": 0.0, "states_at_fermi_level_per_eV_per_atom": 0.07, "unenhanced_sommerfeld_coefficient_mJ_per_K2_per_mol_of_atoms": 0.18, "density_g_per_cm3": 10.04, "volume_Å3_per_atom": 12.98, "magnetic_order": "antiferromagnetic", "kind_of_order_is_decided_in_this_method": true, "net_moment_μB_per_formula_unit": 0.0, "formation_energy_with_spin_orbit_eV_per_atom": -0.955, "band_gap_with_spin_orbit_eV": 0.0, "states_at_fermi_level_with_spin_orbit_per_eV_per_atom": 0.17, "dimensions_of_bonding": 3, "is_polar": true, "nearest_neighbours_Å": {"Ir–O": 1.89, "Bi–O": 2.2}, "neighbours": {"Bi1": "7 O at 2.20 to 2.84 Å [1 more O at 3.16 Å]", "Bi2": "7 O (6 at 2.22 to 2.51 and 1 at 2.98 Å) [2 more O at 3.16 to 3.19 Å]", "Ir": "6 O at 1.89 to 1.95 Å [IrO₆ octahedron, angles 86 to 95°]", "O1 and O2": "4 Bi at 2.20 to 2.43 Å", "O3 and O6": "1 Ir at 1.89 to 1.91 Å and 2 Bi at 2.39 to 2.57 Å", "O4 and O5": "2 Ir at 1.94 to 1.95 Å (146 to 148° apart) and 1 Bi at 2.84 to 2.98 Å"}, "shortest_distances_of_other_pairs_Å": {"Bi–Bi": 3.63, "Bi–Ir": 3.69, "Ir–Ir": 3.72}, "lowest_mixture_of_other_formulas": [{"formula": "Bi3IrO7", "space_group": "P-1", "share_of_atoms": 0.611, "formation_energy_eV_per_atom": -1.172, "structure_is_by_analogy": true}, {"formula": "Bi3Ir3O11", "space_group": "Pn-3", "share_of_atoms": 0.315, "formation_energy_eV_per_atom": -1.102, "structure_is_from": "the Materials Project"}, {"formula": "O2", "space_group": "C2/m", "share_of_atoms": 0.074, "formation_energy_eV_per_atom": -0.028, "structure_is_from": "the Materials Project"}], "energy_above_that_mixture_meV_per_atom": 16}, "notes_on_the_results": {"notes": ["The states at the Fermi level are averaged over about 0.1 eV. Its bands overlap so little that this average may be what gives it most of them, so they and the Sommerfeld coefficient are only rough.", "Through its 7 O, Bi1 shares edges with 6 Bi and 1 Ir, and corners with 2 Bi and 2 Ir. Through its 7 O, Bi2 shares edges with 6 Bi, and corners with 2 Bi and 4 Ir. Through its 6 O, Ir shares an edge with 1 Bi, and corners with 6 Bi and 4 Ir (Ir–O–Ir 146 to 148°).", "Learned potentials relaxed some other structures of this formula and put them higher, and DFT didn't calculate them, so one may still be lower.", "Any gap is under 0.05 eV, as the valence and conduction bands touch or nearly do.", "With spin–orbit coupling it has no gap, as the valence and conduction bands overlap by at least 0.21 eV. Without it there is none, as they overlap by at least 0.02 eV. The two overlaps come from different k-points, so a change in them needn't all be the coupling's.", "The spins' common axis was held where it started, and another may be lower in energy.", "With spin–orbit coupling, Ir's spin density can point many ways within each atom, and r²SCAN has no unique form for that. The run with it takes the locally collinear form, which follows the spin's direction at each point. The gap and Ir's spin can depend strongly on that choice, and on the code. The projected form, which is the DFT code's default and takes only the spin along one axis, tends to give narrower gaps, and the multicollinear form wider ones. None is known to be the most accurate. We haven't tested this form's energies or densities of states against another code."]}, "run_times": {"relaxation_and_ground_state": ["The learned potential PET-MAD, first guess at the structure, which DFT may not use (18 atoms): 12 s on 4 vCPUs (Intel Xeon).", "r²SCAN single point, 2 runs (18 atoms): 20 s (90 k-points, light settings) and 30 s (36 k-points, spin-polarised) on 4 vCPUs (AMD EPYC).", "r²SCAN single point, 33 runs (spin-polarised): from 12 s (18 atoms, 96 k-points, light settings) to 3.3 min (36 atoms, 240 k-points) on 16 vCPUs, summing to 20 min.", "r²SCAN relaxation, 7 runs (spin-polarised): from 78 s (18 atoms, 200 k-points, 8 steps) to 5.2 min (36 atoms, 96 k-points, 9 steps) on 16 vCPUs (AMD EPYC), summing to 17 min.", "r²SCAN single point with band energies, 2 runs (18 atoms, 400 k-points, spin-polarised): 84 s (bands at 52 k-points) and 1.9 min (bands at 517 k-points) on 16 vCPUs (AMD EPYC).", "r²SCAN single point with band energies (18 atoms, 90 k-points, bands at 13 k-points, with the density of states on a finer mesh, spin-polarised): 15 min on 4 vCPUs (Intel Xeon).", "r²SCAN+SOC single point with band energies (18 atoms, 90 k-points, bands at 13 k-points, with a search for the band edges over many further k-points, with the density of states on a finer mesh): 7.4 min on 16 vCPUs (Intel Xeon).", "Together these used 14 vCPU-hours."]}}